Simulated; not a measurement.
{"formula": "Cu2NiSiS4", "space_group": "Fmm2", "property": "band gap", "method": {"name": "HSE06, without phonons or spin–orbit coupling", "program": "dft", "known_error": "In our tests on 44 magnetic insulators of 3d metals, HSE06 missed the measured gap, mostly an edge of absorption, by 0.7 eV on average, and was usually too wide."}, "notes": ["Whether the gap is direct is judged in the zone of the magnetic cell, which is twice as large as the crystal's primitive cell and folds its bands.", "HSE06 can open a false gap in a magnetic chalcogenide, pnictide or intermetallic compound of V, Cr, Fe, Co or Ni that is really a metal, or make a real gap far too wide: in one of our tests three times the measured one.", "The remaining notes are on the crystal's structure and ground state.", "r²SCAN can give a metal moments that are too large, or that the real one lacks, and can choose the wrong order."], "caution": "The crystal's structure or ground state is in some doubt; see the notes after the results.", "structure": {"cell": {"a": 7.238, "b": 7.486, "c": 10.273}, "sites": [["Cu", "8b", 0.25, 0.25, 0], ["Ni", "4a", 0, 0, 0.2373], ["Si", "4a", 0, 0, 0.7539], ["S", "8c", 0, 0.2339, 0.6333], ["S", "8d", 0.2446, 0, 0.8735]], "relaxed_in": "r²SCAN", "starting_structure": "a calculated one from the Open Quantum Materials Database"}, "values": {"band_gap_eV": 1.15, "gap_type": "indirect", "least_direct_gap_eV": 1.44}, "ground_state": {"method": "r²SCAN", "program": "dft", "energy_above_hull_meV_per_atom": 11, "band_gap_eV": 0.0, "magnetic_order": "antiferromagnetic"}, "notes_on_the_results": {"notes": ["The structure was relaxed as a metal's, since r²SCAN leaves it no gap.", "The remaining notes are on the crystal's structure and ground state.", "The crystal's relaxation began in space group I-42m with 8 atoms in the primitive cell, and didn't keep that symmetry.", "The ground state's bands, in r²SCAN, touch or overlap only slightly, and that functional can close a real gap."]}, "run_times": {"this_property": ["HSE06 single point with band energies (16 atoms, 64 k-points, bands at 3 k-points, spin-polarised): 1.9 min on 16 vCPUs (AMD EPYC)."]}}